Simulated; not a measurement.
{"formula": "Ca4Ru2O9", "space_group": "P2_1/c", "property": "vacancy", "of": {"defect": "Ca vacancy", "site": ["Ca", "2a", 0, 0, 0], "charge": 0}, "method": {"name": "r²SCAN supercell, relaxed in a fixed cell", "program": "dft", "known_error": "In 25 pure metals the vacancy's energy was 0.3 eV from the measured one on average and up to 1.1 eV off, and five vacancies other than O's in compounds with a gap were 0.2 to 1.1 eV too low; no alloy or metallic compound was checked, and of magnetic compounds only two oxides, whose O vacancies were 0.3 and 0.9 eV too high."}, "notes": ["It is in an antiferromagnetic supercell of 120 atoms that repeats every 11.1 Å.", "In the compound the chemical potential of Ca is at most its element's, and wherever it is lower, the vacancy costs less by as much.", "Only the neutral defect was calculated, though in a crystal with a gap a charged one may cost less.", "An element's sites are numbered in the order in which the structure lists them.", "The remaining notes are on the crystal's structure and ground state.", "r²SCAN can choose the wrong magnetic order, or give one to a crystal that really has none."], "caution": "Some of these results are doubtful; see the notes after them.", "structure": {"cell": {"a": 13.525, "b": 5.683, "c": 9.541, "beta": 90.92}, "sites": [["Ca", "2a", 0, 0, 0], ["Ca", "2b", 0.5, 0, 0], ["Ca", "4e", 0.0799, 0.0596, 0.332], ["Ca", "4e", 0.2553, 0.5631, 0.512], ["Ca", "4e", 0.4085, 0.059, 0.6641], ["Ru", "4e", 0.1689, 0.5033, 0.1734], ["Ru", "4e", 0.3299, 0.0064, 0.3395], ["O", "4e", 0.0588, 0.1767, 0.6091], ["O", "4e", 0.0938, 0.717, 0.6499], ["O", "4e", 0.1291, 0.0395, 0.8594], ["O", "4e", 0.2151, 0.535, 0.9709], ["O", "4e", 0.2503, 0.2043, 0.2009], ["O", "4e", 0.2847, 0.7062, 0.2363], ["O", "4e", 0.3679, 0.2175, 0.9349], ["O", "4e", 0.4049, 0.6815, 0.966], ["O", "4e", 0.4403, 0.0367, 0.2191]], "relaxed_in": "r²SCAN", "starting_structure": "a guess, made by putting other elements into another crystal's structure, and relaxing or resizing it with learned potentials"}, "values": {"formation_energy_with_its_atom_put_in_its_element_eV": 7.82, "the_same_with_no_atom_moved_eV": 8.76, "element_as": "fcc Ca (space group Fm-3m)", "change_of_net_moment_muB": 0.0}, "ground_state": {"method": "r²SCAN", "program": "dft", "energy_above_hull_meV_per_atom": 0, "magnetic_order": "antiferromagnetic"}, "notes_on_the_results": {"notes": ["Of the sites that DFT relaxed, the cheapest is Ca1.", "Relaxing moves the nearest atoms: 6 O by 0.02 Å outwards on average.", "The crystal's gap in r²SCAN is 1.29 eV, and the vacancy leaves 2.0 holes in the valence band or near it.", "Many real oxides, nitrides and halides trap a hole on one or two anions beside a cation's vacancy, and a functional without exact exchange tends to spread it. So such a vacancy's empty levels may lie much deeper in the gap, and nothing here shows that it is a shallow acceptor.", "A learned potential (PET-OMat) gave DFT its first guesses, and found no other low minimum by pushing the atoms around this vacancy. From the undistorted crystal, DFT reached the same energy. 12 further starting structures for DFT, on three of the sites, had a new bond between two of the vacancy's anions. Those gave no clearly lower form. Also relaxed: Ca2 from its first guess, 0.05 eV higher (its largest move is Ca's 0.35 Å); Ca5 from its first guess, 0.45 eV higher (its largest move is O's 0.23 Å); Ca3, 0.52 eV higher (its largest move is O's 0.23 Å); Ca4, 0.94 eV higher; Ca1 from a starting structure with bonded anions, 1.66 eV higher; Ca2 from a starting structure with bonded anions, 1.76 eV higher; Ca1 from a starting structure with bonded anions, 1.89 eV higher; Ca1 from a starting structure with bonded anions, 1.92 eV higher; Ca2 from a starting structure with bonded anions, 1.94 eV higher; Ca5 from a starting structure with bonded anions, 2.04 eV higher; Ca5 from a starting structure with bonded anions, 2.10 eV higher; Ca5 from a starting structure with bonded anions, 2.16 eV higher; and 1 more.", "The remaining notes are on the crystal's structure and ground state.", "Without a U, the gap in r²SCAN of a compound with moments on an open d shell can be several times too narrow.", "The ground state leaves out spin–orbit coupling, which is strong on Ru, and can change or remove the moments, and with them the order and any gap."]}, "run_times": {"this_property": ["The learned potential PET-OMat, relaxations of a supercell with a vacancy (119 atoms, 5 defect positions): 3.1 min on 16 vCPUs (AMD EPYC).", "r²SCAN relaxation in a fixed cell, 20 runs (6 k-points, spin-polarised): from 1.7 min (119 atoms, 5 steps) to 4.8 min (119 atoms, 9 steps) on 16 vCPUs (AMD EPYC), summing to 57 min.", "r²SCAN single point, 19 runs (spin-polarised): from 34 s (60 atoms, 12 k-points) to 3.7 min (119 atoms, 16 k-points) on 16 vCPUs (AMD EPYC), summing to 30 min.", "Together these used 24 vCPU-hours.", "Its runs, timed or not, include those on the perfect crystal, but not any shared ones behind its element's energy."]}}